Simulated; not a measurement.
{"formula": "FrPb(CO3)F", "space_group": "P-6m2", "property": "effective masses", "method": {"name": "r²SCAN without spin–orbit coupling or phonons, as the bare bands' conductivity masses, averaged over each edge's carriers at 300 K", "program": "The DFT code and BoltzTraP2 26.3.1", "known_error": "Without spin–orbit coupling, masses in compounds of Tl, Pb, Bi, Po or At can be far off, and in our tests on two lead chalcogenides were about four times the measured ones or more."}, "notes": ["A carrier's mass is the harmonic mean over directions.", "The distance to the next band is the least at one k-point, among the states within 0.1 eV of the edge.", "Spin–orbit coupling on its heavy atoms can change the masses markedly.", "The remaining notes are on the crystal's structure and ground state.", "Nearly all the compounds of Fr from which the hull is built are copies of like elements' compounds, so a missing competing phase is likelier than usual.", "The gap in r²SCAN is typically 20 to 30% too narrow, by our tests.", "With spin–orbit coupling a gap in r²SCAN is usually too narrow, so it needn't be nearer the real one than the gap without."], "caution": "Some of these results are doubtful; see the notes after them.", "values": {"electron_mass_mₑ": 0.57, "electron_masses_by_direction_mₑ": {"in the ab plane": 1.1, "along c": 0.3}, "electron_density_of_states_mass_mₑ": 0.66, "effective_density_of_conduction_states_at_300_K_per_cm3": 1.3e+19, "conduction_bottom_at": "A", "distance_to_the_next_conduction_band_eV": 1.94, "hole_mass_mₑ": 0.94, "hole_masses_by_direction_mₑ": {"in the ab plane": 1.2, "along c": 0.64}, "hole_density_of_states_mass_mₑ": 1.6, "effective_density_of_valence_states_at_300_K_per_cm3": 5.2e+19, "valence_top_at": "H", "distance_to_the_next_valence_band_eV": 0.52}, "structure": {"cell": {"a": 5.444, "c": 5.059}, "sites": [["Fr", "1a", 0, 0, 0], ["Pb", "1d", "1/3", "2/3", 0.5], ["C", "1f", "2/3", "1/3", 0.5], ["O", "3k", 0.8033, 0.1967, 0.5], ["F", "1c", "1/3", "2/3", 0]], "relaxed_in": "r²SCAN", "starting_structure": "a guess, made by putting other elements into another crystal's structure, with its cell estimated from like compounds, by learned potentials and a fit to DFT's volumes"}, "ground_state": {"method": "r²SCAN", "program": "dft", "energy_above_hull_meV_per_atom": 0, "magnetic_order": "none"}, "notes_on_the_results": {"notes": ["With spin–orbit coupling the conduction bottom is at H, so the electrons' masses may differ from these."]}, "run_times": {"this_property": ["r²SCAN single point with band energies, 4 runs (7 atoms, 5×5×5 k-mesh): from 14 s (bands at 50 k-points) to 56 s (bands at 215 k-points) on 4 vCPUs (Intel Xeon), summing to 2.1 min.", "r²SCAN single point with band energies, 2 runs (7 atoms, 5×5×5 k-mesh, bands at 320 k-points): 9 to 15 s each on 16 vCPUs.", "BoltzTraP2, band interpolation and Boltzmann transport (7 atoms, 3 bands, 398 irreducible k-points): 24 s on 4 vCPUs (AMD EPYC).", "Together these used 16 vCPU-minutes."]}}